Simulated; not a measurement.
{"formula": "RbH2PO4", "space_group": "I-42d", "property": "refractive index and optical absorption", "method": {"name": "r²SCAN by independent particles, moved to HSE06's gap, without excitons, local fields, phonons or spin–orbit coupling", "program": "dft", "known_error": "In our tests on 54 crystals with direct gaps over 1.2 eV, it missed the refractive index measured below the gap by 3% on average, while Abbe numbers were about a quarter too high, and absorption near the edge was often only half the measured."}, "notes": ["The onsets share the error of HSE06's gap. In our tests on 19 crystals other than halides to which it gave over 6 eV, HSE06 missed the measured gap, mostly an edge of absorption, by 0.65 eV on average, and was usually too narrow.", "The remaining notes are on the crystal's structure and ground state.", "A real form can lie above another if it is made at high pressure or temperature. DFT can also misrank two forms, as r²SCAN puts rutile above anatase, and hcp Co above bcc.", "The gap in r²SCAN is typically 20 to 30% too narrow, by our tests."], "caution": "The crystal's structure or ground state is in some doubt; see the notes after the results.", "structure": {"cell": {"a": 7.565, "c": 7.265}, "sites": [["Rb", "4a", 0, 0, 0], ["H", "8d", 0.3639, 0.25, 0.125], ["P", "4b", 0, 0, 0.5], ["O", "16e", 0.0916, 0.6406, 0.8711]], "relaxed_in": "r²SCAN", "starting_structure": "a calculated one from the Materials Project"}, "values": {"refractive_index_at_long_wavelengths": 1.52, "electronic_permittivity": 2.32, "refractive_index_at_589_nm": 1.53, "refractive_index_at_589_nm_by_polarisation": {"across c": 1.55, "along c": 1.5}, "birefringence_at_long_wavelengths": 0.041, "birefringence_at_589_nm": 0.041, "abbe_number": 86, "onset_of_direct_absorption_at_1_per_μm_eV": 8.43, "onset_above_band_gap_eV": 1.11, "onset_of_direct_absorption_at_10_per_μm_eV": 9.05, "direct_absorption_at_589_nm_per_μm": 0, "efficiency_of_an_ideal_solar_cell_0.5_μm_thick_by_direct_absorption_percent": 0.0}, "measured": ["Measured: refractive index 1.51 (single crystal, at 532 nm, in the basal plane, 293 K).", "Measured: refractive index 1.5284 (at 347.2 nm, in the basal plane, 298 K).", "Measured: refractive index 1.4704 (at 1000 nm, along c).", "Measured: refractive index 1.47 (at 1064.2 nm, along c, 298 K).", "Measured: refractive index 1.4754 (at 750 nm, along c).", "Measured: refractive index 1.5053 (at 589.3 nm, in the basal plane, 298 K).", "Measured: refractive index 1.5 (single crystal, at 694 nm, in the basal plane, 293 K).", "Measured: refractive index 1.4791 (at 589 nm, along c)."], "ground_state": {"method": "r²SCAN", "program": "dft", "energy_above_hull_meV_per_atom": 10, "magnetic_order": "none"}, "notes_on_the_results": {"notes": ["Every transition is moved up by 1.12 eV, which makes the least direct gap 7.35 eV, as in HSE06. The band gap in HSE06 is 7.33 eV, and without phonons nothing is absorbed between the two.", "The transition across r²SCAN's least direct gap, at Γ, is forbidden or nearly so: its Kane energy 2|p|²/m is under 0.01 eV. The first transition at that point whose mean Kane energy is 1 eV or more lies 1.20 eV higher.", "Direct absorption that is under 1 per μm, but can still matter in a thick piece, begins at the least direct gap of 7.35 eV.", "Some polarisation reaches 1 per μm at 8.28 eV, and at 8.53 eV all of them do, a spread of 0.25 eV. By axis, it is first reached at 8.28 eV across c and 8.53 eV along c.", "Up to 14 eV, the mean ε₂, smoothed by 0.1 eV, has peaks of 2.1 at 10.9 eV and 2.6 at 13.0 eV.", "The remaining notes are on the crystal's structure and ground state.", "The crystal lies 10 meV per atom above another structure of this formula, one from the Materials Project in space group Fdd2."]}, "run_times": {"this_property": ["HSE06 single point with band energies (16 atoms, 3×3×3 k-mesh, bands at 5 k-points): 13 s on 16 vCPUs (AMD EPYC).", "r²SCAN single point with independent-particle optics (16 atoms, 5×5×5 k-mesh, 90 bands, k·p interpolation between the k-points): 35 s on 4 vCPUs (AMD EPYC).", "r²SCAN single point with independent-particle optics (16 atoms, 5×5×5 k-mesh, 1 k-point for the optics, 33 empty bands): 13 s on 4 vCPUs (AMD EPYC).", "Together these used 6.7 vCPU-minutes."]}}